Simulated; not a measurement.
{"formula": "CaMg30NiO32", "space_group": "P4/mmm", "property": "Bader charges", "method": {"name": "r²SCAN+U (U = 2.4 eV on Ni), with Bader's analysis of the density", "program": "our DFT code", "known_error": "In our tests on over 100 crystals, our DFT code's and VASP's mean charges of an element differed by 0.01 e in the median, and by about 0.3 e at most, in perchlorates, where our DFT code's match a calculation with all the electrons."}, "notes": ["Sites are numbered by element in the order of the structure's list, and are given only where an element's atoms differ by 0.05 e or more.", "A Bader charge is not an oxidation state: in a salt it's usually smaller, and in an alloy it also counts how the atoms share the space.", "Our own script averages the atoms' charges, and gives any maximum of the density on a bond between two like atoms of a non-metal or metalloid to those atoms.", "The remaining notes are on the crystal's structure and ground state.", "In our tests on oxides of divalent Mn or Ni, the gap in r²SCAN with a U was mostly too narrow, by up to 1.8 eV.", "r²SCAN+U can choose the wrong magnetic order, or give one to a crystal that really has none."], "caution": "The crystal's structure or ground state is in some doubt; see the notes after the results.", "structure": {"cell": {"a": 8.455, "c": 8.451}, "sites": [["Ca", "1a", 0, 0, 0], ["Mg", "1c", 0.5, 0.5, 0], ["Mg", "1d", 0.5, 0.5, 0.5], ["Mg", "2e", 0, 0.5, 0.5], ["Mg", "2f", 0, 0.5, 0], ["Mg", "4j", 0.2529, 0.2529, 0], ["Mg", "4k", 0.2497, 0.2497, 0.5], ["Mg", "8s", 0.2527, 0, 0.2534], ["Mg", "8t", 0.2502, 0.5, 0.2505], ["Ni", "1b", 0, 0, 0.5], ["O", "2g", 0, 0, 0.2615], ["O", "2h", 0.5, 0.5, 0.2506], ["O", "4i", 0, 0.5, 0.2523], ["O", "4l", 0.2625, 0, 0], ["O", "4m", 0.2534, 0, 0.5], ["O", "4n", 0.2522, 0.5, 0], ["O", "4o", 0.2504, 0.5, 0.5], ["O", "8r", 0.2497, 0.2497, 0.2501]], "relaxed_in": "r²SCAN+U (U = 2.4 eV on Ni)", "starting_structure": "a calculated one from the Materials Project"}, "values": {"mean_charges_e": {"Ca": 1.47, "Mg": 1.74, "Ni": 1.25, "O": -1.72}, "charges_of_unlike_sites_e": {"O1": -1.61, "O2": -1.74, "O3": -1.74, "O4": -1.7, "O5": -1.67, "O6": -1.74, "O7": -1.74, "O8": -1.74}, "mean_basin_volumes_Å3": {"Ca": 9.7, "Mg": 4.5, "Ni": 8.6, "O": 14.1}}, "ground_state": {"method": "r²SCAN+U", "program": "our DFT code", "energy_above_hull_meV_per_atom": 17, "magnetic_order": "ferromagnetic", "kind_of_order_is_decided_in_this_method": false}, "notes_on_the_results": {"notes": ["The remaining notes are on the crystal's structure and ground state.", "The magnetic order is undecided, since the lowest states are too close to rank with confidence. The spins lie 8.5 Å or more apart and hardly couple, so they would be paramagnetic at all but the lowest temperatures.", "The gap depends on the order: in r²SCAN+U and on the same k-points, another state, with opposed spins and no net moment, has a gap that is 0.18 eV wider."]}, "run_times": {"this_property": ["Our DFT code, r²SCAN+U single point with Bader charges (64 atoms, 128 k-points, spin-polarised): 90 s on 16 vCPUs (AMD EPYC)."]}}